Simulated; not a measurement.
{"formula": "YAu2Al3", "space_group": "P6/mmm", "property": "Bader charges", "method": {"name": "r²SCAN, with Bader's analysis of the density", "program": "our DFT code", "known_error": "In our tests on over 100 crystals, our DFT code's and VASP's mean charges of an element differed by 0.01 e in the median, and by about 0.3 e at most, in perchlorates, where our DFT code's match a calculation with all the electrons."}, "notes": ["A Bader charge is not an oxidation state: in a salt it's usually smaller, and in an alloy it also counts how the atoms share the space.", "Our own script averages the atoms' charges, and gives any maximum of the density on a bond between two like atoms of a non-metal or metalloid to those atoms.", "Electrons between the atoms, as in an electride, count as an atom's unless the density has a maximum there.", "The values leave out spin–orbit coupling."], "values": {"mean_charges_e": {"Y": 1.74, "Au": -2.58, "Al": 1.14}, "mean_basin_volumes_Å3": {"Y": 16.5, "Au": 29.3, "Al": 12.1}}, "structure": {"cell": {"a": 5.494, "c": 4.263}, "sites": [["Y", "1a", 0, 0, 0], ["Au", "2c", "1/3", "2/3", 0], ["Al", "3g", 0.5, 0, 0.5]], "relaxed_in": "r²SCAN", "starting_structure": "a calculated one from the Alexandria database"}, "ground_state": {"method": "r²SCAN", "program": "our DFT code", "energy_above_hull_meV_per_atom": 66, "magnetic_order": "none"}, "notes_on_the_results": {"notes": ["The remaining notes are on the crystal's structure and ground state.", "Another structure of this formula, one from Alexandria in space group C2/m, lies 43 meV per atom below the crystal."]}, "run_times": {"this_property": ["Our DFT code, r²SCAN single point with Bader charges (6 atoms, 972 k-points): 29 s on 4 vCPUs (Intel Xeon)."]}}